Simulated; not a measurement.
{"formula": "V5Mo4", "space_group": "I4/mmm", "property": "relaxed structure and formation energy", "method": {"name": "r²SCAN", "program": "dft", "known_error": "On alloys and other crystals with few anions or none in our tests, it missed measured formation enthalpies by 0.05 eV per atom and volumes by 1.5% on average. Its competing phases and elements may have used one too. Put on one zero, their energies agreed within 0.13 meV per atom in nine of ten, but about one magnetic run in fifty ended in another state."}, "notes": ["A learned potential took the relaxation's first steps, and DFT finished it. No distortion of lower symmetry was looked for, except any that an order of spins or orbitals brings, so the crystal may be unstable against one.", "The hull is built from a list of measured and predicted phases of these elements, in the same method. Most of those were relaxed by a learned potential and then loosely by DFT, which in a few left the potential's cell as it was.", "In our tests the cohesive energies of 22 transition metals missed by 0.4 eV per atom on average, and a compound carries its elements' errors in proportion.", "The states at the Fermi level are averaged over about 0.1 eV.", "A label such as V1 counts that element's sites, in the structure's order.", "The formation energy is relative to bcc V and bcc Mo.", "Our list of phases has no other structure of this formula, so none was compared."], "values": {"formation_energy_eV_per_atom": -0.11, "energy_above_hull_meV_per_atom": 15, "cohesive_energy_eV_per_atom": 5.21, "band_gap_eV": 0.0, "states_at_fermi_level_per_eV_per_atom": 0.89, "unenhanced_sommerfeld_coefficient_mJ_per_K2_per_mol_of_atoms": 2.09, "density_g_per_cm3": 8.3, "volume_Å3_per_atom": 14.2, "magnetic_order": "none", "dimensions_of_bonding": 3, "is_polar": false, "nearest_neighbours_Å": {"V–V": 2.62, "Mo–Mo": 2.64, "V–Mo": 2.64}, "neighbours": {"V1": "8 Mo at 2.64 Å and 6 V (2 at 3.05 and 4 at 3.07 Å)", "V2": "8 V (4 at 2.62 and 4 at 3.02 to 3.07 Å) and 6 Mo (4 at 2.65 and 2 at 3.05 Å)", "Mo": "6 Mo (2 at 2.64 and 4 at 3.05 Å) and 8 V (2 at 2.64, 4 at 2.65 and 2 at 3.05 Å)"}, "lowest_mixture_of_other_formulas": [{"formula": "V3Mo2", "space_group": "R-3m", "share_of_atoms": 0.556, "formation_energy_eV_per_atom": -0.121, "structure_is_by_analogy": true}, {"formula": "VMo", "space_group": "Pm-3m", "share_of_atoms": 0.444, "formation_energy_eV_per_atom": -0.13, "structure_is_from": "OQMD"}], "energy_above_that_mixture_meV_per_atom": 15}, "structure": {"cell": {"a": 9.15, "c": 3.052}, "sites": [["V", "2a", 0, 0, 0], ["V", "8i", 0.335, 0, 0], ["Mo", "8h", 0.3333, 0.3333, 0]], "relaxed_in": "r²SCAN", "before_relaxation": {"source": "a calculated one from the Alexandria database", "space_group": "I4/mmm", "cell": {"a": 9.203, "c": 3.073}, "sites": [["V", "2a", 0, 0, 0], ["V", "8i", 0.3353, 0, 0], ["Mo", "8h", 0.3335, 0.3335, 0]]}}, "notes_on_the_results": {"notes": ["The relaxed crystal is itself among the listed phases, one from Alexandria.", "No lower state came from starting with parallel or opposed spins. The first, coarse run had moments, which died in the relaxation."]}, "run_times": {"relaxation_and_ground_state": ["The learned potential PET-OMat, first guess at the structure, which DFT may not use (9 atoms): 16 s on 4 vCPUs (AMD EPYC).", "r²SCAN single point, 11 runs: from 10 s (9 atoms, 320 k-points, light settings) to 43 s (18 atoms, 160 k-points, spin-polarised, light settings) on 4 vCPUs, summing to 4.3 min.", "r²SCAN single point, 2 runs (18 atoms, 160 k-points, spin-polarised, light settings): 17 to 32 s each on 16 vCPUs (AMD EPYC).", "r²SCAN relaxation, 2 runs (9 atoms, 375 k-points, spin-polarised, 5 steps): 11 to 15 s each on 16 vCPUs (AMD EPYC).", "r²SCAN single point with band energies (9 atoms, 375 k-points, bands at 176 k-points): 8 s on 16 vCPUs (AMD EPYC).", "Together these used 41 vCPU-minutes."]}}